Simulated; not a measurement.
{"formula": "C12H20AuF6N4Sb", "space_group": "P-1", "property": "band gap", "method": {"name": "HSE06, without phonons or spin–orbit coupling, but for the values that name the coupling", "program": "dft", "known_error": "In our tests on crystals of molecules or rare-gas atoms, HSE06's gap was 2 to 4.6 eV narrower than our G₀W₀'s and 3.8 narrower than one measured band gap, though 0.3 above one edge of absorption."}, "notes": ["The change that spin–orbit coupling makes to the gap is from HSE06 made self-consistent with it.", "Coordinates of k are in the reciprocal axes of the conventional cell."], "values": {"band_gap_eV": 4.34, "gap_type": "indirect", "valence_top_at": "zone-boundary point k = (0.5, 0, 0.5)", "conduction_bottom_at": "zone-boundary point k = (0, 0, 0.5)", "least_direct_gap_eV": 4.42, "least_direct_gap_at": "zone-boundary point k = (0.5, 0, 0)", "band_gap_with_spin_orbit_eV": 4.27, "least_direct_gap_with_spin_orbit_eV": 4.34}, "structure": {"cell": {"a": 7.155, "b": 7.652, "c": 8.169, "alpha": 87.02, "beta": 82.48, "gamma": 70.91}, "sites": [["N", "2i", 0.1162, 0.7337, 0.9339], ["N", "2i", 0.2014, 0.5958, 0.0399], ["H", "2i", 0.0373, 0.287, 0.4081], ["H", "2i", 0.0004, 0.9115, 0.6636], ["H", "2i", 0.2569, 0.502, 0.2758], ["H", "2i", 0.0346, 0.6934, 0.2643], ["H", "2i", 0.193, 0.7519, 0.5364], ["H", "2i", 0.3095, 0.3742, 0.6946], ["H", "2i", 0.2889, 0.2076, 0.1226], ["H", "2i", 0.2718, 0.7268, 0.2302], ["H", "2i", 0.5043, 0.2723, 0.1134], ["H", "2i", 0.5337, 0.845, 1.0547], ["Au", "1a", 0, 0, 0], ["Sb", "1f", 0.5, 0, 0.5], ["C", "2i", 0.0719, 0.7655, 0.6362], ["C", "2i", 0.1496, 0.6586, 0.7832], ["C", "2i", 0.1901, 0.6324, 0.2134], ["C", "2i", 0.2588, 0.4714, 0.7943], ["C", "2i", 0.2891, 0.4349, 0.9584], ["C", "2i", 0.393, 0.2586, 0.0399], ["F", "2i", 0.2642, 0.0644, 0.6506], ["F", "2i", 0.3634, 0.9471, 0.3351], ["F", "2i", 0.4341, 0.2502, 0.4278]], "relaxed_in": "r²SCAN+rVV10", "starting_structure": "a measured one from the Crystallography Open Database"}, "ground_state": {"method": "r²SCAN+rVV10", "program": "dft", "energy_above_hull_meV_per_atom": 200, "band_gap_eV": 3.48, "band_gap_with_spin_orbit_eV": 3.41, "magnetic_order": "none"}, "notes_on_the_results": {"notes": ["The remaining notes are on the crystal's structure and ground state.", "Its volume ends 10% smaller than in the measured structure from which it began. The calculation leaves out thermal and zero-point expansion."]}, "run_times": {"this_property": ["HSE06 single point with band energies, 2 runs (44 atoms): 32 s (12 k-points, bands at 3 k-points) and 37 s (18 k-points, bands at 6 k-points) on 16 vCPUs (Intel Xeon).", "HSE06+SOC single point with band energies (44 atoms, 12 k-points, bands at 3 k-points): 1.9 min on 32 vCPUs (Intel Xeon).", "Together these used 79 vCPU-minutes."]}}